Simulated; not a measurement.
{"formula": "La5O2NS4", "space_group": "C2/m", "property": "electronic permittivity and Born charges", "method": {"name": "HSE06 perturbation theory, with the ions held, on the structure from r²SCAN", "program": "dft", "known_error": "In our tests of HSE06 on 19 crystals without moments, the electronic permittivity was typically 2% from the measured one, and at worst 35% too low."}, "notes": ["The indices and the reflectance, at normal incidence, hold well below the gap and above the vibrations, and the polarisability is by Clausius and Mossotti's relation. A single permittivity is a mean over directions, and the single index and the reflectance follow from the mean electronic permittivity. The principal indices are listed lowest first, and the birefringence is their spread.", "Tensors have x along a and y in the plane of a and b, and a Born tensor is that of the atom at its site's listed position, with a row for each direction of the field. An element's sites are numbered in the structure's order.", "The structure's stability wasn't tested in HSE06.", "The remaining notes are on the crystal's structure and ground state.", "The gap in r²SCAN is typically 20 to 30% too narrow, by our tests."], "values": {"electronic_permittivity": 5.54, "refractive_index": 2.35, "principal_refractive_indices": [2.31, 2.348, 2.4], "birefringence": 0.09, "reflectance_below_the_gap": 0.163, "electronic_polarisability_Å3_per_formula_unit": 38.3, "electronic_permittivity_tensor": [[5.71, 0, -0.13], [0, 5.51, 0], [-0.13, 0, 5.38]], "born_charges_e": [{"site": "La1", "mean": 4.22, "tensor": [[4.36, 0, -0.18], [0, 4.67, 0], [-0.35, 0, 3.63]]}, {"site": "La2", "mean": 3.39, "tensor": [[4.08, 0, -0.16], [0, 2.75, 0], [-0.24, 0, 3.33]]}, {"site": "La3", "mean": 4.02, "tensor": [[4.12, 0, 0.17], [0, 4.02, 0], [0.16, 0, 3.92]]}, {"site": "La4", "mean": 3.95, "tensor": [[3.83, 0, -0.38], [0, 4.64, 0], [-0.17, 0, 3.38]]}, {"site": "La5", "mean": 4.34, "tensor": [[3.85, 0, -0.06], [0, 4.06, 0], [0.11, 0, 5.1]]}, {"site": "O1", "mean": -3.04, "tensor": [[-2.57, 0, 0.03], [0, -3.3, 0], [-0.03, 0, -3.25]]}, {"site": "O2", "mean": -3.02, "tensor": [[-2.91, 0, -0.31], [0, -2.83, 0], [-0.31, 0, -3.32]]}, {"site": "N", "mean": -3.67, "tensor": [[-4.0, 0, 0.1], [0, -3.96, 0], [0.12, 0, -3.06]]}, {"site": "S1", "mean": -2.58, "tensor": [[-2.63, 0, 0.36], [0, -2.47, 0], [0.29, 0, -2.65]]}, {"site": "S2", "mean": -2.48, "tensor": [[-2.8, 0, 0.03], [0, -2.37, 0], [0.03, 0, -2.29]]}, {"site": "S3", "mean": -2.6, "tensor": [[-2.71, 0, 0.3], [0, -2.91, 0], [0.3, 0, -2.2]]}, {"site": "S4", "mean": -2.51, "tensor": [[-2.63, 0, 0.1], [0, -2.29, 0], [0.09, 0, -2.61]]}]}, "structure": {"cell": {"a": 15.785, "b": 4.097, "c": 16.789, "beta": 101.03}, "sites": [["La", "4i", 0.0165, 0, 0.1673], ["La", "4i", 0.0777, 0, 0.5933], ["La", "4i", 0.2666, 0, 0.2064], ["La", "4i", 0.3591, 0, 0.5859], ["La", "4i", 0.3756, 0, 0.9755], ["O", "4i", 0.138, 0, 0.0964], ["O", "4i", 0.4966, 0, 0.0857], ["N", "4i", 0.0728, 0, 0.4504], ["S", "4i", 0.1786, 0, 0.9005], ["S", "4i", 0.2869, 0, 0.4057], ["S", "4i", 0.3426, 0, 0.7567], ["S", "4i", 0.453, 0, 0.2835]], "relaxed_in": "r²SCAN", "starting_structure": "a calculated one from the Materials Project"}, "ground_state": {"method": "r²SCAN", "program": "dft", "energy_above_hull_meV_per_atom": 3, "magnetic_order": "none"}, "run_times": {"this_property": ["HSE06 single point (24 atoms, 15 k-points): 33 s on 16 vCPUs (AMD EPYC).", "HSE06 DFPT permittivity and Born charges with their ground state (24 atoms, 15 k-points): 23 min on 32 vCPUs (AMD EPYC).", "Together these used 12 vCPU-hours."]}}